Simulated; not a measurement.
{"formula": "MnGeO3", "space_group": "Pbca", "property": "sound speeds, the Debye temperature, and rough estimates of the thermal conductivity", "method": {"name": "Christoffel's equation for sound, starting from the crystal as relaxed in r²SCAN", "program": "dft", "run_in": "r²SCAN", "by_quantity": ["Debye temperature, longitudinal speed of sound, transverse speed of sound: r²SCAN, from the elastic constants"], "in_general": "The elastic constants, from strained cells in the ground state's own method, give the speeds and the Debye temperature. Cahill's model gives the conductivity of a glass, and Slack's formula a rough one for the crystal, with no scattering calculated and the anharmonicity guessed from Poisson's ratio. In our test on 51 measured crystals, with r²SCAN's elastic constants, Slack's was typically off by a factor of 2.6, either way. The ground state's own program gives the stresses. Our own scripts fit the elastic constants to them, and apply the published formulas."}, "structure": {"cell": {"a": 5.466, "b": 19.298, "c": 9.253}, "sites": [["Mn", "8c", 0.1388, 0.1234, 0.153], ["Mn", "8c", 0.149, 0.1225, 0.5143], ["Ge", "8c", 0.0385, 0.7292, 0.6573], ["Ge", "8c", 0.2018, 0.0277, 0.8368], ["O", "8c", 0.0255, 0.6808, 0.1609], ["O", "8c", 0.0461, 0.6897, 0.4899], ["O", "8c", 0.1113, 0.5551, 0.6861], ["O", "8c", 0.1772, 0.569, 0.9851], ["O", "8c", 0.1783, 0.1937, 0.722], ["O", "8c", 0.1971, 0.5628, 0.3388]], "relaxed_in": "r²SCAN", "starting_structure": "a calculated one from the Materials Project"}, "values": {"longitudinal_sound_speed_of_a_polycrystal_in_km/s": 5.79, "shear_sound_speed_of_a_polycrystal_in_km/s": 3.04, "Debye_mean_of_the_sound_speeds_in_km/s": 3.39, "highest_sound_speed_in_any_direction_in_km/s": 6.08, "lowest_sound_speed_in_any_direction_in_km/s": 2.68, "acoustic_impedance_of_a_polycrystal_in_MRayl": 27.7, "Debye_temperature_from_the_elastic_constants_in_K": 438, "least_lattice_thermal_conductivity_at_300_K_by_Cahill's_model_in_W/(m_K)": 1.07, "lattice_thermal_conductivity_at_300_K_by_Slack's_formula_in_W/(m_K)": 1.1}, "notes_on_the_results": {"notes": ["Sound, from the elastic constants by the DFT code's r²SCAN: in a polycrystal 5.79 km/s lengthwise and 3.04 in shear, from a bulk modulus of 102 GPa, a shear modulus of 44.1 GPa and a density of 4.78 g/cm³. Its acoustic impedance is 27.7 MRayl.", "The three waves' speeds in km/s are 5.98, 3.11 and 3.10 along a; 6.08, 3.14 and 3.10 along b; 5.20, 3.14 and 3.11 along c. Over all directions they range from 2.68 to 6.08.", "Debye temperature: 438 K, from a mean speed of 3.39 km/s, which is over the single crystal's directions and weights the slowest waves most.", "Cahill's model gives 1.07 W/(m K) at 300 K for the conductivity that its lattice would have as a glass, which is roughly the least that it could have.", "Slack's formula gives 1.1 W/(m K) at 300 K, for 80 atoms in the primitive cell and a Grüneisen parameter of 1.84, which is only guessed from Poisson's ratio, 0.31. No scattering of phonons was calculated."]}, "run_times": {"this_calculation": ["r²SCAN relaxation in a fixed cell for the elastic constants, 7 runs (80 atoms, 24 k-points, spin-polarised): from 5.9 min to 18 min (both of those: 5 steps) on 16 vCPUs, summing to 78 min."]}}